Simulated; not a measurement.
{"formula": "Zr(SeO4)2", "space_group": "Pnma", "property": "effective masses", "method": {"name": "r²SCAN without spin–orbit coupling or phonons, as the bare bands' conductivity masses, averaged over each edge's carriers at 300 K", "program": "The DFT code and BoltzTraP2 26.3.1", "known_error": "We have no test on bands as narrow as its holes', whose masses depend strongly on the functional, and whose real carriers often hop as small polarons, while in our tests the electrons' masses of 12 semiconductors were 8% off HSE06's."}, "notes": ["A carrier's mass is the harmonic mean over directions.", "The distance to the next band is the least at one k-point, among the states within 0.1 eV of the edge.", "The remaining notes are on the crystal's structure and ground state.", "The gap in r²SCAN is typically 20 to 30% too narrow, by our tests."], "values": {"electron_mass_mₑ": 0.83, "electron_masses_by_direction_mₑ": {"along b": 0.64, "along a": 0.68, "along c": 1.8}, "electron_density_of_states_mass_mₑ": 0.9, "effective_density_of_conduction_states_at_300_K_per_cm3": 2.1e+19, "conduction_bottom_at": "Γ", "distance_to_the_next_conduction_band_eV": 0.15, "hole_mass_mₑ": 3.4, "hole_masses_by_direction_mₑ": {"along b": 1.9, "along a": 3.2, "along c": 16}, "hole_density_of_states_mass_mₑ": 3.7, "effective_density_of_valence_states_at_300_K_per_cm3": 1.8e+20, "valence_top_at": "Γ", "distance_to_the_next_valence_band_eV": 0.0}, "structure": {"cell": {"a": 8.917, "b": 5.684, "c": 11.428}, "sites": [["Zr", "4c", 0.2437, 0.25, 0.105], ["Se", "4c", 0.0005, 0.25, 0.8457], ["Se", "4c", 0.1494, 0.25, 0.4064], ["O", "4c", 0.0611, 0.25, 0.9816], ["O", "4c", 0.1238, 0.25, 0.745], ["O", "4c", 0.2752, 0.25, 0.3021], ["O", "4c", 0.4783, 0.25, 0.1464], ["O", "8d", 0.113, 0.5213, 0.168], ["O", "8d", 0.1708, 0.0129, 0.4858]], "relaxed_in": "r²SCAN", "starting_structure": "a calculated one from the Open Quantum Materials Database"}, "ground_state": {"method": "r²SCAN", "program": "dft", "energy_above_hull_meV_per_atom": 31, "magnetic_order": "none"}, "run_times": {"this_property": ["r²SCAN single point with band energies, 6 runs (44 atoms, 16 k-points): from 18 s (bands at 26 k-points) to 2.5 min (bands at 320 k-points) on 16 vCPUs, summing to 7.2 min.", "BoltzTraP2, band interpolation and Boltzmann transport (44 atoms, 13 bands, 266 irreducible k-points): 7 s on 4 vCPUs (AMD EPYC).", "Together these used 1.9 vCPU-hours."]}}